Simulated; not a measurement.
{"formula": "LaMg10Pd2", "space_group": "Fmmm", "property": "electric field gradients and quadrupole couplings", "method": {"name": "r²SCAN", "program": "our DFT code", "known_error": "In our tests on 74 crystals, 83 quadrupole couplings of various elements lay typically 10% from the measured ones, and within 25% four times in five, though small ones can be far off."}, "notes": ["The gradients are for atoms at rest. Vzz is the tensor's principal value of largest size. A coupling is the size of eQVzz/h, for the isotope's tabulated quadrupole moment Q (Stone, IAEA, INDC(NDS)-0833, 2021). A site's number counts its element's sites in the structure's order.", "The gradient at Pd is what is left of large parts that cancel. In our repeats of gradients over 0.3 × 10²¹ V/m² that passed our other checks, our DFT code's and VASP's sizes differed by over a quarter at 3 of 36 sites of Pd and 12 of 55 of Pt."], "caution": "Some of these results are doubtful; see the notes after them.", "structure": {"cell": {"a": 5.716, "b": 13.765, "c": 14.478}, "sites": [["La", "4a", 0, 0, 0], ["Mg", "8e", 0.25, 0.25, 0], ["Mg", "16m", 0, 0.1032, 0.3813], ["Mg", "16m", 0, 0.1599, 0.1818], ["Pd", "8d", 0.25, 0, 0.25]], "relaxed_in": "r²SCAN", "starting_structure": "a calculated one from the Alexandria database"}, "values": {"sites": {"La": {"Vzz_1e21_V_per_m2": 5.74, "asymmetry": 0.65, "Vzz_axis": "along a", "isotope": "139La", "quadrupole_coupling_size_MHz": 28.6, "highest_NQR_line_MHz": 5.86}, "Mg1": {"Vzz_1e21_V_per_m2": -0.55, "asymmetry": 0.81, "isotope": "25Mg", "quadrupole_coupling_size_MHz": 2.64, "highest_NQR_line_MHz": 0.72}, "Mg2": {"Vzz_1e21_V_per_m2": 1.11, "asymmetry": 0.9, "isotope": "25Mg", "quadrupole_coupling_size_MHz": 5.33, "highest_NQR_line_MHz": 1.43}, "Mg3": {"Vzz_1e21_V_per_m2": -0.82, "asymmetry": 0.39, "isotope": "25Mg", "quadrupole_coupling_size_MHz": 3.93, "highest_NQR_line_MHz": 1.14}, "Pd": {"Vzz_1e21_V_per_m2": -8.1, "asymmetry": 0.6, "isotope": "105Pd", "quadrupole_coupling_size_MHz": 129, "highest_NQR_line_MHz": 36.6}}}, "ground_state": {"method": "r²SCAN", "program": "our DFT code", "energy_above_hull_meV_per_atom": 39, "magnetic_order": "none"}, "notes_on_the_results": {"notes": ["At Mg1, Mg2, Mg3 and Pd, a coarser mesh of k-points may change the gradient by up to a quarter, or by 0.04 × 10²¹ V/m² where it is small.", "Where the asymmetry is near 1, Vzz's sign and axis say little."]}, "run_times": {"this_property": ["Our DFT code, r²SCAN single point with electric field gradients, 2 runs (13 atoms): 15 s (320 k-points) and 26 s (768 k-points) on 16 vCPUs (AMD EPYC)."]}}